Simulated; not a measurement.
{"formula": "Tl2HfSe3", "space_group": "P2_1/m", "property": "point defect", "of": {"defect": "interstitial Tl"}, "method": {"name": "r²SCAN+rVV10 supercell at one k-point, searched from several starting structures in PBEsol, corrected for its size, and set against HSE06's band edges", "program": "VASP 6.6.1, with our DFT code for the band edges and the permittivity, and pydefect 0.10.1 for the correction"}, "notes": ["Charges from +1 to −3 were calculated, in a supercell of 48 atoms whose images lie 11.3 Å apart. There, at one mean-value k-point, away from Γ, VASP relaxed 13 defect structures with PBEsol, and then, with r²SCAN+rVV10, the best at each charge that the defect held. A relaxation stops, often at its first step in the second functional, once it is predicted to gain under 4 meV more in the first or 8 meV in the second, and that gain is counted. One that runs out of steps may have up to 50 meV left. The size correction (after Kumagai and Oba) uses a static permittivity of 21 to 29 by axis.", "The remaining notes are on the crystal's structure and ground state.", "Without spin–orbit coupling, a narrow gap in r²SCAN+rVV10 of a compound of Sb, Te, Hg or Tl can be too wide as well as too narrow.", "With spin–orbit coupling a gap in r²SCAN+rVV10 is usually too narrow, so it needn't be nearer the real one than the gap without."], "caution": "Some of these results are doubtful; see the notes after them.", "values": {"host_band_gap_eV": 1.02, "stable_charges": [1, -1], "further_charges_may_be_stable": true, "transition_levels": [{"charges": "+1/-1", "above_valence_band_eV": null, "below_conduction_band_eV": null}], "formation_energy_with_fermi_level_at_valence_band_top_eV": {"+1": 0.89, "0": 1.69, "-1": null}, "formation_energy_with_fermi_level_in_mid_gap_eV": 1.4, "growth_for_these_energies": {"favours_the_defect": "most", "chemical_potentials_from_elements_at_0_K_eV": {"Tl": 0.0}, "in_equilibrium_with": ["elemental Tl"]}, "opposite_growth": {"chemical_potentials_from_elements_at_0_K_eV": {"Tl": -0.74}, "in_equilibrium_with": ["solid HfSe₃ from the Materials Project"], "adds_to_formation_energy_eV": 0.74}}, "structure": {"cell": {"a": 8.146, "b": 3.882, "c": 10.623, "beta": 97.39}, "sites": [["Tl", "2e", 0.0639, 0.25, 0.1587], ["Tl", "2e", 0.7504, 0.25, 0.5038], ["Hf", "2e", 0.4101, 0.25, 0.8345], ["Se", "2e", 0.1307, 0.25, 0.69], ["Se", "2e", 0.4526, 0.25, 0.2891], ["Se", "2e", 0.6913, 0.25, 0.0139]], "relaxed_in": "r²SCAN+rVV10", "starting_structure": "a measured one from the Crystallography Open Database"}, "ground_state": {"method": "r²SCAN+rVV10", "program": "our DFT code", "energy_above_hull_meV_per_atom": 0, "magnetic_order": "none"}, "notes_on_the_results": {"notes": ["Aligned by the mean electrostatic potential, HSE06's valence-band top lies 0.08 eV below r²SCAN+rVV10's, and its conduction-band bottom 0.20 eV above r²SCAN+rVV10's, whose gap is 0.75 eV with the supercell's settings. These values leave out spin–orbit coupling, which narrows the ground state's gap by 0.13 eV. Unless it is said below, a deep level stays put while those edges move, so its depth changes by that edge's shift.", "At a charge of +1, it has 4 Se at 2.91 to 3.26 Å and 4 Tl at 3.02 to 3.51 Å, and 2 Tl atoms have moved 0.6 to 0.7 Å away from it. At a charge of −1, it has 2 Se at 2.96 to 2.99 Å and 4 Tl at 3.04 to 3.26 Å, and 2 Tl atoms have moved 1.2 to 1.3 Å away from it.", "At a charge of −1 the defect can capture a hole from the valence-band top, which frees 0.74 eV. Its luminescence isn't settled, since its level (0/−1) turns on whether one of its orbitals moves with a band edge, which is in doubt, so these numbers are only for information. The atoms then move, by 4.6 amu^½ Å in mass-weighted distance, and give 0.20 eV to phonons, so the emission peaks at 0.54 eV. Of that relaxation, 0.11 eV is the correction for the cell's size, mostly for the ions' polarisation beyond it. The motion and its forces are only those within the cell. By the forces that set off that motion, the phonons' mean energy is 12 meV, and so the Huang–Rhys factor is 17. That makes the band 0.11 eV wide at half its height in the cold, and 0.24 eV at 300 K. The two states' parabolas cross 0.36 eV up, which is the classical barrier to capture without light. Any error in HSE06's gap passes into these energies. This capture is at the level (0/−1), 0.74 eV above the valence-band top and 0.29 eV below the conduction-band bottom. That isn't among the levels above, since the state at a charge of 0 misses being stable by 0.03 eV where it comes nearest. In that state, with one unpaired electron and 47% of the atoms' spin on three Tl and one Hf, it has 2 Se at 2.94 to 2.97 Å and 4 Tl at 3.00 to 3.34 Å, and 2 Tl atoms have moved 1.1 to 1.2 Å away from it.", "These numbers aren't settled, and are only for information. With the Fermi level at the valence-band top, the formation energy came out at 2.42 eV at a charge of −1, 3.85 eV at −2 and 5.47 eV at −3. Counted from the valence-band top, the runs put the level (+1/−1) at 0.77 eV.", "The energy at a charge of −1 and the levels beside it aren't settled, since they turn on whether one of its orbitals shifts with a band edge from r²SCAN to HSE06. Each charge's spin was chosen at a k-point that splits degenerate levels, and in PBEsol unless another came close there, so a higher one may be the true one. Only its likeliest places were calculated, so a lower one may have been missed. Only the nearest neighbours are listed, so longer bonds may be left out."], "on_the_method": {"known_error": "This sort of defect wasn't checked systematically, but donors' levels deeper than 0.1 eV were 0.4 eV from measured ones on average, and anion vacancies' 0.6 eV; formation energies were 0.5 eV off for Schottky and Frenkel pairs, nearly all in halides, and a like calculation of neutral oxygen vacancies was 0.8 eV off."}}, "run_times": {"this_property": ["Our DFT code, r²SCAN single point, 2 runs (12 atoms): 16 s (30 k-points) and 35 s (120 k-points) on 4 vCPUs (AMD EPYC).", "Our DFT code, r²SCAN single point with band energies (12 atoms, 72 k-points, bands at 137 k-points): 18 s on 16 vCPUs (AMD EPYC).", "Our DFT code, r²SCAN single point with band energies (12 atoms, 72 k-points, bands at 28 k-points): 30 s on 4 vCPUs (AMD EPYC).", "Our DFT code, HSE06 single point with band energies (12 atoms, 48 k-points, bands at 1 k-point): 3.3 min on 16 vCPUs (AMD EPYC).", "Our DFT code, r²SCAN single point with band energies (12 atoms, 70 k-points, bands at 4 k-points): 19 s on 4 vCPUs (AMD EPYC).", "Our DFT code, r²SCAN DFPT Γ-point phonons, permittivity and Born charges with their ground state (12 atoms, 72 k-points, 270-point k-mesh for the density and further k-points of its own for the field's response): 11 s on one H100 GPU.", "pydefect, finite-size charge corrections, 17 runs: 2 to 3 s each on 4 vCPUs, summing to 35 s.", "Its runs, timed or not, include those on the perfect crystal, and any on an element, but not those behind its hull of competing phases."]}}